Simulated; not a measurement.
{"formula": "Sc4SeS5", "space_group": "C2/m", "property": "band gap under pressure", "method": {"name": "r²SCAN, from cells of slightly less and more volume with the shape and atoms relaxed, at 0 K", "program": "dft", "known_error": "In our tests of r²SCAN on nine mostly stiff crystals without moments, the gap's dE/d ln V was on average 1.0 eV from the measured one and its dE/dP 7 meV per GPa, though a soft crystal's error per GPa can be many times that."}, "caution": "Some of these results are doubtful; see the notes after them.", "values": {"gap_slope_with_pressure_meV_per_GPa": null, "gap_slope_with_log_volume_eV": null, "least_direct_gap_slope_with_log_volume_eV": 3.76, "hydrostatic_bulk_modulus_GPa": 52.9}, "structure": {"cell": {"a": 16.132, "b": 3.732, "c": 7.65, "beta": 105.49}, "sites": [["Sc", "4i", 0.1809, 0, 0.1175], ["Sc", "4i", 0.495, 0, 0.7297], ["Se", "2a", 0, 0, 0], ["S", "2c", 0, 0, 0.5], ["S", "4i", 0.3386, 0, 0.1343], ["S", "4i", 0.3379, 0, 0.674]], "relaxed_in": "r²SCAN", "starting_structure": "a calculated one from the Alexandria database"}, "ground_state": {"method": "r²SCAN", "program": "dft", "energy_above_hull_meV_per_atom": 95, "band_gap_eV": 0.44, "magnetic_order": "none"}, "notes_on_the_results": {"notes": ["With 2% less and more volume (steps of 0.02 in ln V), and the shape and atoms relaxed, the pressure changes by +1.12 and −1.00 GPa, which is a bulk modulus of 52.9 GPa. Each 1% of volume changes a by 0.21%, b by 0.23% and c by 0.44%, and the angles too.", "The r²SCAN gap changes by −81 meV when squeezed and by +54 meV when stretched. Those make no single slope, as the bottom of the conduction bands moves to another k-point when stretched. The squeezed side alone gives a dE/d ln V of 4.05 eV and the stretched side 2.68, and neither counts as a result.", "The least direct gap changes by −79 meV when squeezed and by +72 meV when stretched, so its dE/d ln V is 3.76 eV and its dE/dP is −71.1 meV per GPa.", "The remaining notes are on the crystal's structure and ground state.", "In r²SCAN, a gap as narrow as this crystal's is often half the real one, or less."]}, "run_times": {"this_property": ["r²SCAN relaxation in a fixed cell, 7 runs (10 atoms, 200 k-points): from 11 s (3 steps) to 23 s (5 steps) on 16 vCPUs (AMD EPYC), summing to 2.0 min.", "r²SCAN single point with band energies, 3 runs (10 atoms, 108 k-points, bands at 49 k-points): 15 to 16 s each on 4 vCPUs (AMD EPYC), summing to 47 s.", "Together these used 35 vCPU-minutes."]}}